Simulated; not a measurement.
{"formula": "Ba3SbN", "space_group": "P6_3/mmc", "property": "phonon spectrum", "method": {"name": "harmonic phonons by finite displacements in r²SCAN+rVV10", "program": "The DFT code for the forces and phonopy 4.13 for the interpolation, with our own scripts for the force constants and sums", "known_error": "In our tests of r²SCAN on insulators without moments, the highest optical frequency at Γ, without any longitudinal shift, was typically 1.3% from the measured one (91 crystals) and the entropy at 298 K 1.2% (62), with nine in ten within about 6 and 4%, but one soft polar mode was 30% too low."}, "notes": ["The force constants are from frozen waves at 4 distinct wavevectors, on a superlattice that is at least 13 Å across.", "The LO–TO splitting is from Born charges and ε∞ found by perturbation theory with r²SCAN.", "The sums over the modes are given whether or not the crystal survives to each temperature, and leave out anharmonicity and thermal expansion.", "An instability between the calculated wavevectors could be missed, as could a weak one to a uniform strain.", "The Debye temperature is that of a Debye spectrum with the same mean frequency, and can lie far from the usual one, which rests on the sound waves.", "The dispersion's lines are in the reciprocal axes of the conventional cell, and run from Γ up to the wave that doubles the primitive cell. A point with * is interpolated, which is least sure for the lowest branches, and can make a real mode imaginary. At ζ = 0 the longitudinal modes have their shift for that direction.", "The values leave out spin–orbit coupling.", "The remaining notes are on the crystal's structure and ground state.", "Without spin–orbit coupling, a narrow gap in r²SCAN+rVV10 of a compound of Sb, Te, Hg or Tl can be too wide as well as too narrow."], "caution": "The crystal's structure or ground state is in some doubt; see the notes after the results.", "values": {"has_imaginary_modes": false, "highest_frequency_cm-1": 453, "optical_frequencies_at_gamma_cm-1": [34, 49, 49, 52, 57, 57, 57, 67, 72, 72, 84, 84, 86, 86, 99, 99, 104, 104, 128, 129, 156, 199, 220, 220, 336, 336, 453], "frequencies_at_zone_boundary_cm-1": {"M": [11, 36, 39, 48, 55, 62, 63, 64, 64, 64, 81, 81, 82, 85, 86, 91, 92, 92, 95, 98, 114, 123, 127, 150, 202, 220, 222, 329, 384, 445], "A": [33, 33, 33, 33, 45, 45, 60, 60, 63, 63, 63, 63, 77, 77, 77, 77, 97, 97, 108, 108, 108, 108, 144, 144, 292, 292, 292, 292, 400, 400], "L": [41, 41, 51, 51, 52, 52, 60, 60, 68, 68, 78, 78, 80, 80, 84, 84, 88, 88, 99, 99, 114, 114, 134, 134, 286, 286, 290, 290, 381, 381]}, "dispersion_cm-1": {"(ζ, 0, 0)": {"ζ = 0": [0, 0, 0, 34, 49, 49, 52, 57, 57, 57, 67, 72, 84, 84, 86, 86, 92, 99, 104, 104, 109, 128, 129, 156, 199, 220, 220, 336, 394, 453], "ζ = 1/4*": [10, 23, 38, 41, 48, 52, 57, 59, 61, 66, 68, 74, 85, 85, 86, 88, 95, 96, 101, 103, 109, 126, 128, 154, 200, 220, 221, 332, 389, 449], "ζ = 1/2": [11, 36, 39, 48, 55, 62, 63, 64, 64, 64, 81, 81, 82, 85, 86, 91, 92, 92, 95, 98, 114, 123, 127, 150, 202, 220, 222, 329, 384, 445]}, "(ζ, ζ, 0)": {"ζ = 0": [0, 0, 0, 34, 49, 49, 52, 57, 57, 57, 67, 72, 84, 84, 86, 86, 92, 99, 104, 104, 109, 128, 129, 156, 199, 220, 220, 336, 394, 453], "ζ = 1/3*": [11, 41, 51, 51, 52, 52, 63, 63, 67, 75, 75, 78, 82, 82, 89, 89, 93, 94, 94, 110, 112, 112, 126, 149, 202, 221, 221, 357, 357, 444], "ζ = 1/2": [11, 36, 39, 48, 55, 62, 63, 64, 64, 64, 81, 81, 82, 85, 86, 91, 92, 92, 95, 98, 114, 123, 127, 150, 202, 220, 222, 329, 384, 445]}, "(0, 0, ζ)": {"ζ = 0": [0, 0, 0, 34, 49, 49, 52, 57, 57, 67, 72, 72, 79, 84, 84, 86, 86, 99, 99, 104, 104, 128, 129, 156, 220, 220, 336, 336, 338, 453], "ζ = 1/4*": [15, 15, 38, 42, 50, 50, 50, 53, 53, 66, 74, 74, 76, 76, 81, 81, 82, 103, 103, 107, 107, 113, 139, 151, 246, 246, 325, 325, 358, 438], "ζ = 1/2": [33, 33, 33, 33, 45, 45, 60, 60, 63, 63, 63, 63, 77, 77, 77, 77, 97, 97, 108, 108, 108, 108, 144, 144, 292, 292, 292, 292, 400, 400]}}, "density_of_states": {"bin_width_cm-1": 25, "percent_of_modes": [2, 12, 24, 23, 13, 6, 1, 0, 2, 3, 2, 2, 2, 2, 2, 1, 1, 2, 0]}, "mean_frequency_cm-1": 125, "mean_frequency_by_element_cm-1": {"Ba": 82, "Sb": 74, "N": 306}, "debye_temperature_of_the_mean_frequency_K": 240, "widest_gap_cm-1": 43, "branch_groups": [{"branches": 24, "range_cm-1": [0, 156], "kinetic_energy_percent": {"Ba": 74, "Sb": 25}}, {"branches": 6, "range_cm-1": [199, 453], "kinetic_energy_percent": {"N": 97}}], "zero_point_energy_meV_per_atom": 23.3, "vibrational_free_energy_meV_per_atom": {"50 K": 22, "100 K": 14, "200 K": -16, "298 K": -57, "600 K": -226, "1000 K": -510}, "vibrational_entropy_J_per_K_mol_atoms": {"50 K": 9.4, "100 K": 20.7, "200 K": 35.3, "298 K": 44.6, "600 K": 61.6, "1000 K": 74.3}, "isochoric_heat_capacity_J_per_K_mol_atoms": {"50 K": 13.4, "100 K": 19.1, "200 K": 22.7, "298 K": 23.8, "600 K": 24.6, "1000 K": 24.8}, "isochoric_specific_heat_at_298_K_J_per_g_K": 0.217, "mean_on_site_force_constant_N_per_m": {"Ba": 66, "Sb": 42, "N": 83}, "rms_displacement_along_one_axis_at_298_K_Å": {"Ba": 0.133, "Sb": 0.122, "N": 0.116}, "rms_displacement_along_one_axis_at_0_K_Å": {"Ba": 0.044, "Sb": 0.045, "N": 0.067}, "rms_displacement_by_axis_at_298_K_Å": {"Ba": {"c": 0.153, "perpendicular to c": 0.122}, "Sb": {"c": 0.137, "perpendicular to c": 0.114}, "N": {"c": 0.11, "perpendicular to c": 0.119}}}, "structure": {"cell": {"a": 7.529, "c": 6.627}, "sites": [["Ba", "6h", 0.8396, 0.6792, 0.25], ["Sb", "2c", "1/3", "2/3", 0.25], ["N", "2a", 0, 0, 0]], "relaxed_in": "r²SCAN+rVV10", "starting_structure": "a calculated one from the Materials Project"}, "ground_state": {"method": "r²SCAN+rVV10", "program": "dft", "energy_above_hull_meV_per_atom": 0, "magnetic_order": "none"}, "notes_on_the_results": {"notes": ["The optical frequencies at Γ are without the shift of the longitudinal modes, which takes none above the highest.", "The zone's boundary is listed only where a wave doubles the cell. The softest mode there has 97% of its kinetic energy on Ba, and moves the atoms mostly along c. Ba moves furthest.", "The remaining notes are on the crystal's structure and ground state.", "Learned potentials relaxed some other structures of this formula and put them higher, and DFT didn't calculate them, so one may still be lower."]}, "run_times": {"this_property": ["r²SCAN+rVV10 single point (10 atoms, 96 k-points): 13 s on 4 vCPUs (AMD EPYC).", "r²SCAN+rVV10 single point, 21 runs: from 10 s (10 atoms, 96 k-points) to 33 s (20 atoms, 48 k-points) on 16 vCPUs (AMD EPYC), summing to 8.1 min.", "r²SCAN DFPT permittivity and Born charges with their ground state (10 atoms, 80 k-points, 252-point k-mesh for the density and further k-points of its own for the field's response): 31 s on 16 vCPUs (AMD EPYC).", "phonopy, phonon spectrum and thermal properties from given force constants (10 atoms): 2 s on 4 vCPUs (AMD EPYC).", "phonopy, phonon density of states from given force constants (10 atoms): 2 s on 4 vCPUs (AMD EPYC).", "phonopy, phonon dispersion from given force constants (10 atoms): 2 s on 4 vCPUs (AMD EPYC).", "Together these used 2.3 vCPU-hours."]}}